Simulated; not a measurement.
{"formula": "Gd2BiAuO6", "space_group": "P-1", "property": "relaxed structure and formation energy", "method": {"name": "r²SCAN", "program": "dft", "known_error": "On oxides and halides in our tests, it missed measured formation enthalpies by 0.07 eV per atom and volumes by 1% on average. Its competing phases and elements may have used any of our builds. Put on one zero, their energies agreed within 0.13 meV per atom in nine of ten, but about one magnetic run in fifty ended in another state."}, "notes": ["A learned potential took the relaxation's first steps, and DFT finished it. No distortion of lower symmetry was looked for, except any that an order of spins or orbitals brings, so the crystal may be unstable against one.", "The values with spin–orbit coupling rest on a further run, with no atom moved and the spins started along c. All the others leave it out. In our tests on four compounds of Pb, formation energies lay 0.12 eV per atom below measured enthalpies on average without the coupling, and 0.03 below with it.", "The hull is built from a list of measured and predicted phases of these elements, in the same method. Most of those were relaxed by a learned potential and then loosely by DFT, which in a few left the potential's cell as it was.", "In our tests the cohesive energies of 22 transition metals missed by 0.4 eV per atom on average, and a compound carries its elements' errors in proportion.", "Without spin–orbit coupling, which lowers free atoms of Tl, Pb, Bi and Po, the cohesive energy is too high.", "A label such as O1 counts that element's sites, in the structure's order.", "Our list of phases has no other structure of this formula, so none was compared.", "Its gap is called direct or indirect in the zone of the magnetic cell, which is twice as large as the crystal's primitive cell and folds its bands.", "r²SCAN can choose the wrong magnetic order, or give one to a crystal that really has none."], "structure": {"cell": {"a": 3.69, "b": 5.631, "c": 7.133, "alpha": 89.87, "beta": 103.03, "gamma": 91.55}, "sites": [["Gd", "2i", 0.389, 0.4716, 0.732], ["Bi", "1a", 0, 0, 0], ["Au", "1b", 0, 0, 0.5], ["O", "2i", 0.1295, 0.7948, 0.297], ["O", "2i", 0.1585, 0.3088, 0.3917], ["O", "2i", 0.477, 0.7359, 0.9755]], "relaxed_in": "r²SCAN", "before_relaxation": {"source": "a calculated one, made by putting other elements into a structure from the Materials Project or the Crystallography Open Database and relaxing it with the learned potential PET-OMat", "space_group": "P-1", "cell": {"a": 3.72, "b": 5.667, "c": 7.196, "alpha": 90.12, "beta": 102.7, "gamma": 91.38}, "sites": [["Gd", "2i", 0.3884, 0.4722, 0.7319], ["Bi", "1a", 0, 0, 0], ["Au", "1b", 0, 0, 0.5], ["O", "2i", 0.1266, 0.7941, 0.2953], ["O", "2i", 0.1568, 0.3105, 0.392], ["O", "2i", 0.4786, 0.7355, 0.9754]]}}, "values": {"formation_energy_eV_per_atom": -2.255, "energy_above_hull_meV_per_atom": 35, "cohesive_energy_eV_per_atom": 5.33, "band_gap_eV": 0.94, "gap_is_direct": false, "least_direct_gap_eV": 1.04, "density_g_per_cm3": 9.39, "volume_Å3_per_atom": 14.43, "magnetic_order": "antiferromagnetic", "kind_of_order_is_decided_in_this_method": true, "net_moment_μB_per_formula_unit": 0.0, "formation_energy_with_spin_orbit_eV_per_atom": -2.213, "band_gap_with_spin_orbit_eV": 0.94, "dimensions_of_bonding": 3, "is_polar": false, "nearest_neighbours_Å": {"Au–O": 2.0, "Gd–O": 2.25, "Bi–O": 2.37}, "neighbours": {"Gd": "7 O at 2.25 to 2.55 Å", "Bi": "6 O (4 at 2.37 and 2 at 2.38 Å)", "Au": "4 O (2 at 2.00 and 2 at 2.03 Å) [AuO₄ square, angles 85 to 95°]", "O1": "1 Au at 2.00 Å, 1 Bi at 2.37 Å and 2 Gd at 2.37 and 2.40 Å", "O2": "1 Au at 2.03 Å and 3 Gd (1 at 2.38, 1 at 2.39 and 1 at 2.55 Å)", "O3": "2 Gd at 2.25 and 2.35 Å and 2 Bi at 2.37 and 2.38 Å"}, "shortest_distances_of_other_pairs_Å": {"Gd–Au": 3.25, "Bi–Au": 3.57, "Gd–Gd": 3.6, "Bi–Bi": 3.69, "Au–Au": 3.69, "Gd–Bi": 3.71}, "lowest_mixture_of_other_formulas": [{"formula": "GdAuO3", "space_group": "Pbcm", "share_of_atoms": 0.4, "formation_energy_eV_per_atom": -2.036, "structure_is_by_analogy": true}, {"formula": "Gd3Bi5O12", "space_group": "I-43m", "share_of_atoms": 0.4, "formation_energy_eV_per_atom": -2.237, "structure_is_by_analogy": true}, {"formula": "Gd3AuO6", "space_group": "P-1", "share_of_atoms": 0.2, "formation_energy_eV_per_atom": -2.904, "structure_is_from": "the Materials Project"}], "energy_above_that_mixture_meV_per_atom": 35}, "notes_on_the_results": {"notes": ["Through its 7 O, Gd shares edges with 5 Gd, 2 Bi and 1 Au, and corners with 2 Bi and 3 Au. Through its 6 O, Bi shares edges with 4 Gd and 2 Bi, and corners with 4 Gd and 2 Au. Through its 4 O, Au shares edges with 2 Gd, and corners with 6 Gd and 2 Bi.", "The formation energy is relative to ferromagnetic hcp Gd, rhombohedral Bi, fcc Au and O₂ molecules.", "Spin–orbit coupling changes the gap by at most a third, and on average narrows the direct gaps by under a third of the least one, so the bands are taken not to be inverted by it.", "At its size, the gap in r²SCAN is typically 20 to 40% too narrow, by our tests, and can be under half the real one."]}, "run_times": {"relaxation_and_ground_state": ["r²SCAN single point, 23 runs (spin-polarised): from 14 s (10 atoms, 90 k-points, light settings) to 2.0 min (20 atoms, 48 k-points, light settings) on 4 vCPUs, summing to 13 min.", "r²SCAN single point, 2 runs (20 atoms, spin-polarised, light settings): 9 s (45 k-points) and 16 s (48 k-points) on 16 vCPUs.", "r²SCAN relaxation (10 atoms, 128 k-points, spin-polarised, 5 steps): 24 s on 16 vCPUs (AMD EPYC).", "r²SCAN single point with band energies, 2 runs (20 atoms, 128 k-points, spin-polarised): 20 s (bands at 29 k-points) and 56 s (bands at 234 k-points) on 16 vCPUs.", "r²SCAN single point with band energies (20 atoms, 48 k-points, bands at 14 k-points, spin-polarised): 36 s on 4 vCPUs (Intel Xeon 6975P-C).", "r²SCAN+SOC single point with band energies (20 atoms, 48 k-points, bands at 14 k-points): 3.1 min on 4 vCPUs (Intel Xeon 6975P-C).", "r²SCAN+SOC single point with band energies (20 atoms, 48 k-points, with a search for the band edges over many further k-points): 39 s on 16 vCPUs (AMD EPYC).", "Together these used 1.9 vCPU-hours."]}}